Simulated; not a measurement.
{"formula": "Sb2SeBr", "space_group": "R-3m", "property": "Bader charges", "method": {"name": "r²SCAN+rVV10, with Bader's analysis of the density", "program": "our DFT code", "known_error": "In our tests on over 100 crystals, our DFT code's and VASP's mean charges of an element differed by 0.01 e in the median, and by about 0.3 e at most, in perchlorates, where our DFT code's match a calculation with all the electrons."}, "notes": ["Sites are numbered by element in the order of the structure's list, and are given only where an element's atoms differ by 0.05 e or more.", "A Bader charge is not an oxidation state: in a salt it's usually smaller, and in an alloy it also counts how the atoms share the space.", "Our own script averages the atoms' charges, and gives any maximum of the density on a bond between two like atoms of a non-metal or metalloid to those atoms.", "The values leave out spin–orbit coupling.", "The remaining notes are on the crystal's structure and ground state.", "With spin–orbit coupling a gap in r²SCAN+rVV10 is usually too narrow, so it needn't be nearer the real one than the gap without."], "caution": "The crystal's structure or ground state is in some doubt; see the notes after the results.", "structure": {"cell": {"a": 4.064, "c": 52.358}, "sites": [["Sb", "6c", 0, 0, 0.0562], ["Sb", "6c", 0, 0, 0.1821], ["Se", "6c", 0, 0, 0.3058], ["Br", "6c", 0, 0, 0.4256]], "relaxed_in": "r²SCAN+rVV10", "starting_structure": "a calculated one, made by putting other elements into a structure from the Materials Project or the Crystallography Open Database and relaxing it with the learned potential PET-OMat"}, "values": {"mean_charges_e": {"Sb": 0.58, "Se": -0.63, "Br": -0.53}, "charges_of_unlike_sites_e": {"Sb1": 1.11, "Sb2": 0.05}, "mean_basin_volumes_Å3": {"Sb": 28.9, "Se": 32.6, "Br": 34.5}}, "ground_state": {"method": "r²SCAN+rVV10", "program": "our DFT code", "energy_above_hull_meV_per_atom": 53, "magnetic_order": "none"}, "notes_on_the_results": {"notes": ["The remaining notes are on the crystal's structure and ground state.", "In r²SCAN+rVV10, a gap as narrow as this crystal's is often half the real one, or less."]}, "run_times": {"this_property": ["Our DFT code, r²SCAN+rVV10 single point with Bader charges (8 atoms, 196 k-points): 37 s on 4 vCPUs (Intel Xeon)."]}}